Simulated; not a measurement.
{"formula": "Sc3PtO", "space_group": "Cmcm", "property": "orbital make-up of the electronic states", "method": {"name": "r²SCAN, with Löwdin's projections of the states", "program": "our DFT code", "known_error": "In our tests on 61 crystals, our DFT code and VASP agreed within 0.05 eV on a centre and 1 point on a share nine times in ten, but another choice of orbitals often changes a share by 10 to 60% of itself, and typically moves a centre by 0.1 eV, or by 0.3 for an early metal's d and 0.7 for a metal's p."}, "notes": ["Our DFT code projects the states on free atoms' orbitals, made orthogonal by Löwdin's method, and our own script averages over energy, so counts and shares are approximate.", "A shell's centre is the mean energy of the middle 80% of its filled states, over all its element's atoms, and its marks are the means around their 10% and 90% points. Its count includes its share of the bonds, so a formally empty shell has one too.", "What a shell has below the lowest energy that is counted, as in the 2s bands of N, O and F, is left out, so its count can be short.", "Energies are from the Fermi level, and states are counted down to −12 eV. A shell may have gaps between its marks, so its centre is a mean and needn't be a level. Weight in a distant band can pull a mark far out, and the centre too.", "Densities of states are of both spins, and are converged to about 5%, except beside narrow peaks and in dips. Those at the Fermi level are averaged over about 0.1 eV, so beside a steep edge they take in its tail.", "The rest of the states lies in shells that aren't named, such as most elements' outer s, or in no orbital, as between the atoms. Most metals' empty p shells aren't projected on, so their neighbours' counts and shares take in part of that weight.", "The d shell of Sc is wide enough to take in part of the neighbours' states, so its weight in the filled states and at the Fermi level can be too high.", "These states are calculated without spin–orbit coupling, which would split Pt 5d."], "caution": "The crystal's structure or ground state is in some doubt; see the notes after the results.", "values": {"filled_shells": {"Sc 3d": {"electrons_per_atom": 1.8, "centre_eV": -2.21, "lower_mark_eV": -6.0, "upper_mark_eV": -0.2}, "Pt 5d": {"electrons_per_atom": 8.9, "centre_eV": -3.91, "lower_mark_eV": -4.4, "upper_mark_eV": -3.1}, "O 2p": {"electrons_per_atom": 5.0, "centre_eV": -6.21, "lower_mark_eV": -6.8, "upper_mark_eV": -5.0}}, "states_at_the_fermi_level_per_eV_per_atom": 0.73, "mean_states_per_eV_per_atom_in_ranges_from_the_fermi_level": {"−1.5 to 0 eV": 0.57, "−0.3 to 0 eV": 0.66, "0 to 0.3 eV": 0.75, "0 to 1.5 eV": 0.67}, "shares_at_the_fermi_level_percent": {"Sc 3d": 78, "Pt 5d": 5, "O 2p": 1, "the rest": 16}, "states_at_the_fermi_level_per_eV_per_atom_of_its_element": {"Sc 3d": 0.96, "Pt 5d": 0.17, "O 2p": 0.024}}, "structure": {"cell": {"a": 3.355, "b": 11.334, "c": 8.665}, "sites": [["Sc", "4c", 0, 0.0562, 0.25], ["Sc", "8f", 0, 0.3697, 0.0617], ["Pt", "4c", 0, 0.7456, 0.25], ["O", "4a", 0, 0, 0]], "relaxed_in": "r²SCAN", "starting_structure": "a calculated one from the Open Quantum Materials Database"}, "ground_state": {"method": "r²SCAN", "program": "our DFT code", "energy_above_hull_meV_per_atom": 55, "magnetic_order": "none"}, "notes_on_the_results": {"notes": ["Within 1.5 eV of the Fermi level the density of states, per eV and atom and averaged over about 0.1 eV, is highest (1.06) at the upper end of that range. Within 1.5 eV of the Fermi level it is lowest (0.29) at the lower end of that range.", "The remaining notes are on the crystal's structure and ground state.", "The crystal lies 55 meV per atom above another structure of this formula, one built by analogy in space group I4/mcm."]}, "run_times": {"this_property": ["Our DFT code, r²SCAN single point with density of states (10 atoms, 484 k-points, 3,200-point k-mesh for the density of states): 35 s on 16 vCPUs (AMD EPYC)."]}}